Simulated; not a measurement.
{"formula": "CsAg4Pb3Cl12", "space_group": "R32", "property": "relaxed structure and formation energy", "method": {"name": "r²SCAN+rVV10", "program": "dft"}, "notes": ["The values with spin–orbit coupling rest on a further run, with no atom moved. All the others leave it out. In our tests on four compounds of Pb, formation energies lay 0.12 eV per atom below measured enthalpies on average without the coupling, and 0.03 below with it.", "The hull is built from a list of measured and predicted phases of these elements, in the same method. Most of those were relaxed by a learned potential and then loosely by DFT, which in a few left the potential's cell as it was.", "In our tests the cohesive energies of 22 transition metals missed by 0.4 eV per atom on average, and a compound carries its elements' errors in proportion.", "Without spin–orbit coupling, which lowers free atoms of Tl, Pb, Bi and Po, the cohesive energy is too high.", "The states at the Fermi level are averaged over about 0.1 eV.", "A label such as Ag1 counts that element's sites, in the structure's order.", "The formation energy is relative to bcc Cs, fcc Ag, fcc Pb and Cl₂ molecules.", "Our list of phases has no other structure of this formula, so none was compared."], "caution": "Some of these results are doubtful; see the notes after them.", "values": {"formation_energy_eV_per_atom": -1.057, "energy_above_hull_meV_per_atom": 157, "cohesive_energy_eV_per_atom": 2.98, "band_gap_eV": 0.0, "states_at_fermi_level_per_eV_per_atom": 0.4, "unenhanced_sommerfeld_coefficient_mJ_per_K2_per_mol_of_atoms": 0.95, "density_g_per_cm3": 4.19, "volume_Å3_per_atom": 31.9, "magnetic_order": "none", "formation_energy_with_spin_orbit_eV_per_atom": -1.011, "band_gap_with_spin_orbit_eV": 0.0, "states_at_fermi_level_with_spin_orbit_per_eV_per_atom": 0.41, "dimensions_of_bonding": 3, "is_polar": false, "nearest_neighbours_Å": {"Ag–Cl": 2.43, "Pb–Cl": 2.78, "Cs–Cl": 3.47}, "neighbours": {"Cs": "6 Cl at 3.47 Å", "Ag1": "3 Cl at 2.43 Å [AgCl₃ trigonal plane]", "Ag2": "3 Cl (2 at 2.43 and 1 at 2.55 Å) [AgCl₃ trigonal plane]", "Pb": "6 Cl (2 at 2.78, 2 at 2.82 and 2 at 2.92 Å) [PbCl₆ octahedron, angles 81 to 103°]", "Cl1 and Cl2": "1 Ag at 2.43 to 2.55 Å and 2 Pb at 2.82 to 2.92 Å", "Cl3": "1 Ag at 2.43 Å, 1 Pb at 2.78 Å (Ag–Cl–Pb 126°) and 1 Cs at 3.47 Å"}, "shortest_distances_of_other_pairs_Å": {"Ag–Ag": 3.83}, "lowest_mixture_of_other_formulas": [{"formula": "PbCl2", "space_group": "Pnma", "share_of_atoms": 0.45, "formation_energy_eV_per_atom": -1.464, "structure_is_from": "the Materials Project"}, {"formula": "AgCl", "space_group": "Fm-3m", "share_of_atoms": 0.3, "formation_energy_eV_per_atom": -0.673, "structure_is_from": "the Materials Project"}, {"formula": "CsAgCl3", "space_group": "I4/mmm", "share_of_atoms": 0.25, "formation_energy_eV_per_atom": -1.413, "structure_is_from": "the Materials Project"}], "energy_above_that_mixture_meV_per_atom": 157}, "structure": {"cell": {"a": 15.441, "c": 9.269}, "sites": [["Cs", "3a", 0, 0, 0], ["Ag", "3b", 0, 0, 0.5], ["Ag", "9e", 0.4179, 0, 0.5], ["Pb", "9d", 0.5651, 0, 0], ["Cl", "9e", 0.583, 0, 0.5], ["Cl", "9e", 0.8427, 0, 0.5], ["Cl", "18f", 0.0562, 0.2197, 0.179]], "relaxed_in": "r²SCAN+rVV10", "before_relaxation": {"source": "a calculated one from the Alexandria database", "space_group": "R32", "cell": {"a": 15.192, "c": 10.67}, "sites": [["Cs", "3a", 0, 0, 0], ["Ag", "3b", 0, 0, 0.5], ["Ag", "9e", 0.4187, 0, 0.5], ["Pb", "9d", 0.5658, 0, 0], ["Cl", "9e", 0.5894, 0, 0.5], ["Cl", "9e", 0.837, 0, 0.5], ["Cl", "18f", 0.0498, 0.2086, 0.1993]]}}, "notes_on_the_results": {"notes": ["DFT reaches this structure both by itself and after a learned potential has taken the relaxation's first steps. No distortion of lower symmetry was looked for, except any that an order of spins or orbitals brings, so the crystal may be unstable against one.", "Through its 3 Cl, Ag1 shares corners with 6 Pb. Through its 3 Cl, Ag2 shares corners with 4 Pb. Through its 6 Cl, Pb shares edges with 2 Pb, and corners with 6 Ag. That count leaves out Cs.", "No lower state came from starting with parallel or opposed spins.", "Its Fermi level lies about 0.2 eV below a gap of about 3.0 eV, with 1 hole between them for every 20 atoms. A functional without exact exchange, or a high symmetry, can spread out a carrier that the real crystal traps.", "In our runs, under 1% of the halogen-rich crystals that began from a measured structure were metals without moments. So the real crystal may distort, split its valences or take moments, and have a gap, though HSE06 seldom opened one in such a metal's own structure."], "on_the_method": {"known_error": "On compounds with a large volume per atom in our tests, it missed measured formation enthalpies by 0.06 eV per atom and volumes by 1.7% on average. Its competing phases and elements may have used any of our builds. Put on one zero, their energies agreed within 0.13 meV per atom in nine of ten, but about one magnetic run in fifty ended in another state."}}, "run_times": {"relaxation_and_ground_state": ["The learned potential PET-MAD, first guess at the structure, which DFT may not use (20 atoms): 9 s on 4 vCPUs (AMD EPYC).", "r²SCAN+rVV10 single point, 11 runs: from 9 s (20 atoms, 28 k-points, spin-polarised, light settings) to 38 s (20 atoms, 175 k-points) on 16 vCPUs (Intel Xeon), summing to 4.1 min.", "r²SCAN+rVV10 single point, 2 runs (20 atoms, light settings): 18 s (28 k-points) and 37 s (32 k-points) on 4 vCPUs (Intel Xeon).", "r²SCAN+rVV10 relaxation, 6 runs (20 atoms): from 12 s (3×3×3 k-mesh, 2 steps) to 1.8 min (4×4×4 k-mesh, spin-polarised, 8 steps) on 16 vCPUs (Intel Xeon), summing to 5.6 min.", "r²SCAN+rVV10 single point with band energies (20 atoms, 80 k-points, bands at 62 k-points): 64 s on 16 vCPUs (Intel Xeon).", "r²SCAN+rVV10 single point with density of states (20 atoms, 28 k-points, 224-point k-mesh for the density of states): 26 s on 16 vCPUs (Intel Xeon).", "r²SCAN+rVV10+SOC single point with density of states (20 atoms, 28 k-points, 224-point k-mesh for the density of states): 61 s on 16 vCPUs (Intel Xeon).", "Together these used 3.3 vCPU-hours."]}}